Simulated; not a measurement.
{"formula": "NiO", "space_group": "Fm-3m", "property": "the optical frequencies, with the atoms that move in each", "method": {"name": "lattice dynamics at Γ, starting from the crystal as relaxed in PBE", "program": "our DFT code", "run_in": "PBE", "as_run": ["Our DFT code calculated the vibrations at Γ by perturbation theory in PBE, for the relaxed crystal, in its magnetic order and averaged over that order's domains."], "in_general": "The harmonic frequencies at the zone centre of the primitive cell are calculated in the ground state's own method and magnetic order, for a metal or an insulator. They leave out the longitudinal shift, anharmonicity and the rest of the zone, so they can't show that a crystal is stable. Against 15 or more crystals' measurements, r²SCAN's and HSE06's highest frequency was typically 2 or 3% off, more if soft. Our DFT code gives the force constants, or VASP the forces on displaced atoms, from which our own scripts take them. The scripts impose the crystal's symmetry and the acoustic sum rule, and find the modes."}, "notes": ["Our DFT code calculated the vibrations at Γ by perturbation theory in PBE, for the relaxed crystal, in its magnetic order and averaged over that order's domains."], "values": {"lowest_optical_vibration_at_Γ_in_cm⁻¹": 330, "highest_vibration_at_Γ_without_the_longitudinal_shift_in_cm⁻¹": 330}, "structure": {"cell": {"a": 4.192}, "sites": [["Ni", "4a", 0, 0, 0], ["O", "4b", 0.5, 0.5, 0.5]], "relaxed_in": "PBE", "starting_structure": "a measured one from the Crystallography Open Database"}, "notes_on_the_results": {"notes": ["Optical vibrations at Γ in cm⁻¹: 330 (×3). Its kinetic energy is 79% O and 21% Ni. In a polar crystal these are the transverse frequencies.", "Each element's frequency in cm⁻¹, if one of its atoms moved in every primitive cell, all in step, with the other atoms held, as a root mean square over sites and directions: Ni 153 and O 293. That leaves out the forces between an atom and its own copies, the nearest 3.0 Å away, so an atom that moved alone could be far faster. The root mean square of all the frequencies at Γ, with the three acoustic ones as zero, is 233 cm⁻¹."]}, "run_times": {"this_calculation": ["Our DFT code, PBE DFPT Γ-point phonons with their ground state (4 atoms, 784 k-points, spin-polarised): 17 s on 16 vCPUs (Intel Xeon)."]}}